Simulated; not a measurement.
{"formula": "Y2Ni", "space_group": "C2/m", "property": "magnetic ground state among collinear orders", "method": {"name": "r²SCAN", "program": "dft", "known_error": "On metals with no moment on V to Ni or in an f shell in our tests, it told rightly whether a magnet has a net moment or is an antiferromagnet in 4 of 7, gave moments to 7 of 18 that have no magnetic order, and made weak magnets' moments several times too large. Its competing phases and elements may have used one too. Put on one zero, their energies agreed within 0.13 meV per atom in nine of ten, but about one magnetic run in fifty ended in another state."}, "notes": ["The moments are spins alone, and a site's is that within a sphere whose radius is about 0.4 of its atom's shortest bond.", "A label such as Y1 counts that element's sites, in the structure's order.", "The polarisation is averaged over about 0.1 eV."], "caution": "Some of these results are doubtful; see the notes after them.", "values": {"magnetic_order": "ferromagnetic", "kind_of_order_is_decided_in_this_method": false, "net_moment_μB_per_formula_unit": 0.54, "magnetisation_T": 0.086, "site_moments_μB": {"Y1": 0.09, "Y2": 0.05, "Ni": 0.06}, "spin_polarisation_at_fermi_level_percent": 27, "list_of_orders": [{"order": "parallel spins", "energy_meV_per_magnetic_atom": 0}, {"order": "no moments", "energy_meV_per_magnetic_atom": 10.9}]}, "structure": {"cell": {"a": 12.469, "b": 3.65, "c": 7.994, "beta": 125.99}, "sites": [["Y", "4i", 0.0872, 0, 0.3921], ["Y", "4i", 0.3331, 0, 0.926], ["Ni", "4i", 0.3782, 0, 0.3152]], "relaxed_in": "r²SCAN", "starting_structure": "a calculated one from the Alexandria database"}, "ground_state": {"method": "r²SCAN", "program": "dft", "energy_above_hull_meV_per_atom": 6}, "notes_on_the_results": {"notes": ["By their coarse meshes of k-points, the list's energies can be several meV off.", "Only estimates put some other structures of this formula higher, so one may still be lower. They rest partly on a stored DFT result in the DFT code's r²SCAN, and partly on a structure that a learned potential relaxed, and DFT didn't.", "The magnetic order is undecided, since a rougher run with opposed spins, which are slight within the atomic spheres, ended near or below parallel spins and wasn't followed up. The values are for the lowest of the other states. DFT often gives a metal weak moments that the real one lacks, so this one's may not be real.", "No state is clearly lower than this one, of those found from eight collinear starts. The list's distances and energies, per Y or Ni atom, are from rougher runs with fewer k-points, on the structure relaxed from parallel spins. With the two compared states relaxed and with the full k-points, the best other state lies 10.3 meV per Y or Ni atom higher. One rougher run, whose opposed spins are slight within the atomic spheres, ended 0.1 meV per Y or Ni atom below parallel spins, and isn't counted among the other states. So their lead may be smaller."]}}